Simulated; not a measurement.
{"step": "AlH2* → AlH* + H*", "face": "Cu(111)", "about": "Part of a network of reactions for the thermal atomic layer deposition of Cu on itself. The slab was cut from the crystal at rev-vdW-DF2's lattice (a = 3.608 Å), and is 6.2 Å thick, with its lowest 50% of atoms held. In rev-vdW-DF2's tests of this slab with Cl, CO and an adatom, a finer k-mesh than the energies' moved an energy of adsorption by up to 0.02 eV (1.4%), a wider cell (where the site was the same) by 0.03 eV (2.2%), and more held layers by 0.04 eV (3.0%), where the percentages are of those energies' mean size.", "method": "Plane-wave PAW DFT in our DFT code. rev-vdW-DF2 made the structures and vibrations, from starts that learned potentials proposed, and r²SCAN+rVV10, optB88-vdW and RPBE are single points on those structures. optB88-vdW is close kin to rev-vdW-DF2, so their agreement shows little, and RPBE has no dispersion, so it binds large fragments too weakly. A star marks what is adsorbed. Each fragment is alone in its cell on a clean face, where a film that grows is crowded and rough. Energies are electronic, with no zero-point energy unless they say so. The slab is Cu64, with its lowest 32 atoms held, in a cell of 0.90 nm² by 22.5 Å, with a dipole correction. Its k-mesh is 2×2 shifted for structures and 4×4 shifted for energies, which are extrapolated from a Gaussian smearing of 0.2 eV. Each energy had a search for lower electronic states. rev-vdW-DF2's also tested for a magnet, and the other methods have spin only where it found one. Wavenumbers are with the slab held still, so by the reduced mass the stretch of a bond to one of its atoms is too low, by up to about half where that atom is much the lighter. Reactants and products are each at their lowest found, and apart, from runs that aren't among those timed here. Atoms count as bonded within 1.22 times the sum of their covalent radii plus 0.1 Å, and hollows of different stacking aren't told apart.", "search": "The learned potential PET-MAD began 18 scans and 40 guesses with the bonds half made, and refined the lowest, which it also tried at 24 other places. Another learned potential climbed from 32 copies of the lowest tops. DFT tried 2 of the lowest paths, and a lower one may exist. Moves between sites and conformers are taken to be faster than the step. One calculator jumped between all these structures, which is the likely cause of any warning on its trajectory's energy.", "known_errors": ["Against 15 barriers of small molecules on Ru, Rh, Ir and NiAl, derived from measurements (three are those of functionals that match molecular beams, one of them RPBE), the mean absolute error was 0.41 eV (46% of the mean size) in rev-vdW-DF2, 0.50 (55%) in r²SCAN+rVV10, 0.35 (39%) in optB88-vdW and 0.16 (18%) in RPBE. On average rev-vdW-DF2 put the 7 from the gas 0.56 eV (77%) too low, the 5 splittings on the surface 0.29 eV (31%) too low and the 3 recombinations 0.28 eV (22%) too high. In rev-vdW-DF2, 29 differences between them of over 0.2 eV (0.87 on average) were 58% off, and 86% had the right sign. So rev-vdW-DF2 missed our pass mark (0.2 eV and 25%, with differences under 50% off and 85% right in sign). RPBE met it. Trends between faces are barely tested. No measured case had a halogen, a precursor or a large ligand, or was on Mo or a silicide.", "In all 26 whole reactions that were checked against tabulated enthalpies (of metal halides, carbonyls and RuO₄), all four methods put the way from the gaseous precursor to the film too far uphill, by a mean 1.6 to 1.9 eV a molecule (47% to 57% of the mean size). Their spread doesn't show this error, and how it's shared among the steps is unknown.", "A random 162 steps were searched again on PET-MAD alone, about three times as hard and from another seed. In rev-vdW-DF2 its top was over 0.1 eV lower (about 14% of a typical barrier) in 24, and that much higher in 11. Only 10 of the lower ones were converged saddles that lead to the products, and those were at most 0.5 eV lower.", "As a test of the program alone, VASP made r²SCAN+rVV10 single points on the same structures for 1099 steps of smaller fragments without spin. Its barriers differed from our DFT code's by a mean 0.004 eV (0.6% of their mean size), and by at most 0.03."], "outcome": "The top is a saddle that was converged on DFT's forces, with a negative curvature along its mode. DFT relaxations from its two sides gave the structures before and after it. Those could stop at 0.05 eV/Å, so either may be a shelf and no true minimum.", "top_above_the_reactants_eV": {"rev-vdW-DF2": 0.05, "r²SCAN+rVV10": 0.06, "optB88-vdW": 0.07, "RPBE": 0.05, "range": "0.02 eV, of values near zero (0.02 eV without RPBE)"}, "reaction_energy_eV": {"rev-vdW-DF2": -0.16, "r²SCAN+rVV10": -0.18, "optB88-vdW": -0.14, "RPBE": -0.18, "range": "0.04 eV, 24% of their mean size (0.04 eV without RPBE)", "signs": "agree"}, "rates": {"about": "By transition-state theory, at kT/h over the highest in free energy of the top and the two sides, with no tunnelling, diffusion or count of equivalent paths. Where two fragments meet, a constant is per site, and is to be multiplied by both coverages. The adsorbate's atoms vibrate harmonically on a rigid slab, with imaginary modes and those under 50 cm⁻¹ raised to that, which understates the entropy of what is loosely bound.", "°C": [200, 300, 400], "forward": {"rev-vdW-DF2_zero_point_change_to_the_top_eV": -0.04, "rev-vdW-DF2_prefactor_over_the_top_at_300_°C_per_s": "7.3e+12", "log10_rate_constant_per_s": {"rev-vdW-DF2": [12.7, 12.8, 12.8], "r²SCAN+rVV10": [12.7, 12.8, 12.8], "optB88-vdW": [12.5, 12.6, 12.7], "RPBE": [12.8, 12.8, 12.9], "range": [0.3, 0.2, 0.2], "range_without_RPBE": [0.2, 0.2, 0.1]}}, "backward": {"rev-vdW-DF2_zero_point_change_to_the_top_eV": -0.04, "rev-vdW-DF2_prefactor_over_the_top_at_300_°C_per_s": "9.6e+12", "log10_rate_constant_per_s": {"rev-vdW-DF2": [11.0, 11.4, 11.7], "r²SCAN+rVV10": [10.8, 11.3, 11.6], "optB88-vdW": [11.1, 11.5, 11.8], "RPBE": [10.9, 11.3, 11.6], "range": [0.3, 0.2, 0.2], "range_without_RPBE": [0.3, 0.2, 0.2]}}}, "in_rev-vdW-DF2": {"apart": {"AlH2*": "Al to 3 Cu; H to 1 Cu", "AlH*": "Al to 3 Cu", "H*": "H to 3 Cu"}, "along_the_path": {"before": {"eV_against_the_top_on_the_structures_mesh": -0.05, "parting_Al1–H3_Å": 1.8, "bonded": "Al to 3 Cu; H to 1 Cu"}, "top": {"eV_against_the_top_on_the_structures_mesh": 0.0, "parting_Al1–H3_Å": 1.93, "bonded": "Al to 3 Cu; H to 1 Cu"}, "after": {"eV_against_the_top_on_the_structures_mesh": -0.21, "parting_Al1–H3_Å": 4.04, "bonded": "Al to 3 Cu; H to 3 Cu"}}, "at_the_top": {"bonds_to_the_slab_Å": {"Al1–Cu(s)": [2.39, 2.42, 2.47], "H3–Cu(s)": [1.62]}, "own_bonds_Å": {"Al1–H2": 1.59, "Al1–H3": 1.93}, "bader_charge_e": 0.63, "bader_charges_e": {"Al1": 1.76, "H2": -0.68, "H3": -0.45}, "work_function_eV": {"clean": 5.02, "with_it": 4.96}, "d_band_centre_of_the_bonded_atoms_when_clean_eV": -2.44, "largest_move_of_a_slab_atom_Å": 0.09, "wavenumbers_cm-1": "265i 98 140 285 369 409 618 1366 1882", "structure_Å": "Al1 0.00 0.00 1.89; H2 -0.08 0.02 3.48; H3 1.21 -1.43 1.42; Cu(s) 1.35 -0.62 0.02; Cu(s) 0.00 1.62 0.03; Cu(s) -1.35 -0.57 -0.04"}}, "run_times": ["a search for a fragment's poses with the learned potential PET-MAD (67 atoms): 222 s on 16 vCPUs (Intel Xeon).", "a search for a step's saddles with the learned potential PET-MAD (67 atoms): 783 s on 16 vCPUs (Intel Xeon).", "rev-vdW-DF2 search for a saddle and its ends in our DFT code, with the learned potential PET-MAD choosing the steps, 2 runs (67 atoms): 295 to 336 s each on 16 vCPUs (AMD EPYC).", "rev-vdW-DF2 relaxation of a slab in our DFT code (64 atoms): 33 s on 16 vCPUs (AMD EPYC).", "rev-vdW-DF2 single point on a slab in our DFT code, with a search for lower electronic states, 3 runs (64 to 67 atoms): 61 to 623 s each on 16 vCPUs (AMD EPYC, Intel Xeon).", "r²SCAN+rVV10 single point on a slab in our DFT code, with a search for lower electronic states, 2 runs (64 to 67 atoms): 156 to 257 s each on 16 vCPUs (AMD EPYC).", "optB88-vdW single point on a slab in our DFT code, with a search for lower electronic states, 2 runs (64 to 67 atoms): 51 to 105 s each on 16 vCPUs (AMD EPYC, Intel Xeon).", "RPBE single point on a slab in our DFT code, with a search for lower electronic states, 2 runs (64 to 67 atoms): 42 to 54 s each on 16 vCPUs (AMD EPYC).", "searches for saddles and their ends with a learned potential, and not DFT (67 atoms): 12 s on one shared H100.", "rev-vdW-DF2 force constants of an adsorbate by finite differences in our DFT code (67 atoms): 559 s on 16 vCPUs (Intel Xeon)."]}